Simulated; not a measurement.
{"formula": "HfZr5N5", "space_group": "C2/m", "property": "plasma frequency and Fermi velocity", "method": {"name": "r²SCAN", "program": "The DFT code and BoltzTraP2 26.3.1", "known_error": "In our tests on 28 metals, its plasma frequencies missed the measured ones by 13% in the median and were mostly too high, most of all in the magnets Fe and FeSn, at 1.7 and 2.6 times the measured."}, "notes": ["BoltzTraP2 interpolated the bands from 3033 irreducible k-points. The sums over the Fermi surface are at 300 K, without spin–orbit coupling. The plasma frequency is Drude's, unscreened. All electrons are taken to have one mean free path λ, which isn't calculated. Correlations that make electrons heavier are left out."], "values": {"plasma_frequency_eV": 4.22, "rms_fermi_velocity_1e5_m_per_s": 4.65, "resistivity_times_mean_free_path_1e-16_ohm_m2": 14.8, "lowest_plasma_frequency_eV": 3.29, "highest_plasma_frequency_eV": 4.75, "resistivity_times_mean_free_path_along_best_axis_1e-16_ohm_m2": 12.6, "resistivity_times_mean_free_path_along_worst_axis_1e-16_ohm_m2": 21.5}, "structure": {"cell": {"a": 10.254, "b": 4.591, "c": 6.453, "beta": 108.64}, "sites": [["Hf", "2a", 0, 0, 0], ["Zr", "2c", 0, 0, 0.5], ["Zr", "4i", 0.3255, 0, 0.6671], ["Zr", "4i", 0.3298, 0, 0.1626], ["N", "2b", 0, 0.5, 0], ["N", "4i", 0.1621, 0, 0.3258], ["N", "4i", 0.164, 0, 0.8383]], "relaxed_in": "r²SCAN", "starting_structure": "a calculated one from the Alexandria database"}, "ground_state": {"method": "r²SCAN", "program": "dft", "energy_above_hull_meV_per_atom": 15, "magnetic_order": "none"}, "notes_on_the_results": {"notes": ["The plasma frequency is 4.75 eV along c, 4.47 along b and 3.29 normal to the bc plane, with a root mean square of 4.22.", "The resistivity times λ is 12.6 × 10⁻¹⁶ Ω m² at 7° from c, 13.2 along b and 21.5 at 7° from the normal to the bc plane, with a harmonic mean of 14.8."]}, "run_times": {"this_property": ["r²SCAN single point with band energies, 8 runs (11 atoms, 288 k-points): from 10 s (bands at 138 k-points) to 31 s (bands at 1,020 k-points) on 16 vCPUs (AMD EPYC), summing to 2.3 min.", "BoltzTraP2, band interpolation and Boltzmann transport, 4 runs (11 atoms, 5 bands): from 6 s (138 irreducible k-points) to 39 s (3,033 irreducible k-points) on 4 vCPUs (AMD EPYC), summing to 59 s.", "Together these used 41 vCPU-minutes."]}}